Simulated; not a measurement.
{"formula": "HgBeTe2", "space_group": "P-4m2", "property": "large polarons", "method": {"name": "r²SCAN+rVV10, by Fröhlich's model and Feynman's solution of it, from the band masses, the Born charges and the vibrations at Γ, with the response to a field in r²SCAN", "program": "dft", "known_error": "In our tests on six simple semiconductors and halides, the electrons' coupling lay within 20% of the value that follows from measurements in five (listed by Devreese, arXiv:cond-mat/0004497) and was half of it in CuCl (whose measured phonon we took from memory), and holes, edges of d or f bands and compounds of Pb, Bi or Po weren't tested."}, "notes": ["Spin–orbit coupling is left out. Where an edge is made of the levels of Hg or Te, other than s levels, it can change that carrier's mass severalfold, and the other values change with the mass.", "Masses are in electron masses, at the polar phonons' energy from each band edge, and α is the Fröhlich coupling. The model leaves out short-range forces, which can trap a carrier whatever its α.", "The remaining notes are on the crystal's structure and ground state.", "Without spin–orbit coupling, a narrow gap in r²SCAN+rVV10 of a compound of Sb, Te, Hg or Tl can be too wide as well as too narrow.", "With spin–orbit coupling a gap in r²SCAN+rVV10 is usually too narrow, so it needn't be nearer the real one than the gap without."], "caution": "Some of these results are doubtful; see the notes after them.", "structure": {"cell": {"a": 4.238, "c": 6.248}, "sites": [["Hg", "1a", 0, 0, 0], ["Be", "1c", 0.5, 0.5, 0.5], ["Te", "2g", 0, 0.5, 0.2919]], "relaxed_in": "r²SCAN+rVV10", "starting_structure": "a calculated one from the Open Quantum Materials Database"}, "values": {"electron_frohlich_coupling": null, "electron_polaron_binding_meV": null, "electron_polaron_mass_m_e": null, "hole_frohlich_coupling": null, "hole_polaron_binding_meV": null, "hole_polaron_mass_m_e": null, "mean_longitudinal_polar_phonon_meV": null}, "ground_state": {"method": "r²SCAN+rVV10", "program": "dft", "energy_above_hull_meV_per_atom": 52, "magnetic_order": "none"}, "notes_on_the_results": {"notes": ["A polar vibration is so soft that the coupling depends on small errors in the forces. The lowest polar one lies at 40 cm⁻¹, and its kinetic energy is 59% Te and 37% Hg. Adding (2.5 meV)² to the square of each vibration's energy changes the coupling by more than our limit of 8%.", "ε∞ is 9.57 and ε₀ is 15.2, and 1/ε∞ − 1/ε₀, as a mean over directions, is 0.0382. The longitudinal polar modes that screen most lie between 6 and 50 meV. One mean stands for them only roughly. Of all this, only ε∞ counts as a value.", "Electrons, at M: the conductivity mass is 0.24, and α uses ⟨√m⟩² = 0.25. Summed over the polar modes, α is 0.68, and with a mean phonon of 14 meV the length √(ħ/2mω) is 33.4 Å. The polaron is bound by 9.4 meV, and its mass is 0.27. None of these numbers for the electrons counts as a value, since they rest on that soft vibration.", "Holes, at Γ: the conductivity mass is 0.37, and α uses ⟨√m⟩² = 0.34, over 2 bands. Summed over the polar modes, α is 0.77, and with a mean phonon of 14 meV the length √(ħ/2mω) is 28.6 Å. The polaron is bound by 10.7 meV, and its mass is 0.43. By direction and band, the masses run from about 0.077 to 1.7 or more, so one mass stands for them only roughly. None of these numbers for the holes counts as a value, since they rest on that soft vibration.", "With so narrow a calculated gap, ε∞ and a light band's mass can be far off, and the polarons' values with them."]}, "run_times": {"this_property": ["r²SCAN+rVV10 finite-difference Γ-point phonons with their ground state (4 atoms, 192 k-points): 17 s on 16 vCPUs (AMD EPYC).", "r²SCAN DFPT permittivity and Born charges with their ground state (4 atoms, 192 k-points, 1,296-point k-mesh for the density and further k-points of its own for the field's response): 2.2 min on 4 vCPUs (Intel Xeon).", "r²SCAN+rVV10 single point with band energies, 4 runs (4 atoms, 192 k-points): from 9 s (bands at 7 k-points) to 12 s (bands at 49 k-points) on 4 vCPUs (Intel Xeon), summing to 42 s.", "Together these used 16 vCPU-minutes."]}}